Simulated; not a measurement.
{"formula": "V4GaC3", "space_group": "P6_3/mmc", "property": "Bader charges", "method": {"name": "r²SCAN, with Bader's analysis of the density", "program": "our DFT code", "known_error": "In our tests on over 100 crystals, our DFT code's and VASP's mean charges of an element differed by 0.01 e in the median, and by about 0.3 e at most, in perchlorates, where our DFT code's match a calculation with all the electrons."}, "notes": ["Sites are numbered by element in the order of the structure's list, and are given only where an element's atoms differ by 0.05 e or more.", "A Bader charge is not an oxidation state: in a salt it's usually smaller, and in an alloy it also counts how the atoms share the space.", "Our own script averages the atoms' charges, and gives any maximum of the density on a bond between two like atoms of a non-metal or metalloid to those atoms.", "Electrons between the atoms, as in an electride, count as an atom's unless the density has a maximum there."], "structure": {"cell": {"a": 2.916, "c": 22.451}, "sites": [["V", "4e", 0, 0, 0.1557], ["V", "4f", "1/3", "2/3", 0.0549], ["Ga", "2c", "1/3", "2/3", 0.25], ["C", "2a", 0, 0, 0], ["C", "4f", "1/3", "2/3", 0.6088]], "relaxed_in": "r²SCAN", "starting_structure": "a calculated one, made by putting other elements into a structure from the Materials Project or the Crystallography Open Database and relaxing it with the learned potential PET-OMat"}, "values": {"mean_charges_e": {"V": 1.41, "Ga": -0.6, "C": -1.68}, "charges_of_unlike_sites_e": {"V1": 1.22, "V2": 1.59, "C1": -1.59, "C2": -1.72}, "mean_basin_volumes_Å3": {"V": 8.4, "Ga": 17.8, "C": 10.4}}, "ground_state": {"method": "r²SCAN", "program": "our DFT code", "energy_above_hull_meV_per_atom": 0, "magnetic_order": "none"}, "run_times": {"this_property": ["Our DFT code, r²SCAN single point with Bader charges (16 atoms, 867 k-points): 32 s on 4 vCPUs (AMD EPYC)."]}}